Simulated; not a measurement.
{"material": "Ga in Au", "family": "solutes and stacking faults in silver and gold", "design": {"metal": "Au", "solute": "Ga"}, "subject": "A solute's effect on the intrinsic stacking fault of an fcc metal", "method": "The DFT code: r²SCAN with PAW at 420 eV and Gaussian smearing of 0.2 eV, extrapolated to none. Periodic stacks of six close-packed layers of four atoms, with and without an intrinsic fault, have their atoms relaxed in a fixed cell, on a mesh of 15×15×5 k-points, or 17×17×6 in Cu. A solute's volume comes from the stress in a cube of 108 atoms, which the learned potential PET-OMat relaxes first. It has 6×6×6 k-points, or 3×3×3 where a solute off centre leaves too little symmetry, which moved three solutes' volumes by 0.3 to 0.8 Å³. Solutes from Ti to Co, Nb to Ru and Ta to Os are given a starting spin. If PET-OMat finds that a rattle lowers any stack with the solute, all four start from its rattled minima. Those stacks, and the ones with spin in Ag or Au, have 11×11×4 k-points, or 13×13×5 in Cu.", "check_against_measurements": {"summary": "Six pure metals' faults were compared with the medians of electron microscopy's values (among them Cockayne 1971, Stobbs 1971, Jenkins 1972, Carter 1977, Mills 1989 and Balk 2001), and the ratio between two of them was about 30% off. Five solutes' slopes were 1.6 mJ/m² off for each at.%, against 2.7 for predicting no change: Sn in Ag (Ruff 1967), and in Cu, where ours were all steeper, Al (Carter 1977 and others), Mn (Phil. Mag. A 56, 161, 1987), Zn (Howie 1961) and Ge (J. Phys. Soc. Japan 18 Suppl. II, 118, 1963), the last two being single alloys of 8 to 10 at.% that we set against other studies' pure Cu. A sixth, Mg in Al (Kritzinger 1967), whose measured change is within its own error, was missed by 36. Those slopes took the pure metal as the zero. After tests in thicker stacks the third layer replaced it, and the same five are then 0.95 mJ/m² off, which is no fresh test. Differences between solutes were tested only within Cu, while nothing checks a solute in Au or the added volume.", "properties": {"slope of the stacking-fault energy": {"bar": "missed, with an error of 1.6 mJ/m² on five solutes in Cu and Ag, which is just at the bar and beats the 2.7 of predicting no change, though counting an imprecise measurement in Al would make both about 15, and the slope's zero has since been changed", "least_change_taken_as_resolved": "2.4 mJ/m² per at.%"}}}, "limits": "All is at 0 K. The solute takes the place of a metal atom and lies at random, so it doesn't gather at the fault, and whether it would dissolve or precipitate isn't tested. Each solute has six images of itself two bond lengths away in its layer, with their spins parallel. The third layer is the slope's zero, which leaves out whatever the solute does from afar, as by swelling the lattice. For six solutes in Cu, five of them picked since their third layer lay far from the pure metal's value, stacks of twelve layers gave slopes within 1.0 mJ/m² of these with their own farthest layer as the zero, and within 2.6 with the pure metal as the zero. All four slopes that were checked in Cu were 0.4 to 1.2 mJ/m² too negative, so the sign of a slope smaller than that is unsure. A solute with spin starts from one state in each cell, and no lower one is sought. In the DFT code, another start lowered the unrelaxed stack with the solute beside the fault by 0.04 to 0.06 eV for Ti in Ag, by 0.02 for V in Au, and by under 0.01 for six other pairs. There 0.01 eV is 0.4 mJ/m² in the slope, so the sign of Ti's in Ag is unsure.", "values": [{"property": "volume that one dissolved atom adds", "value": -1.578, "unit": "Å³"}, {"property": "stacking-fault energy of the pure metal", "value": 32.428, "unit": "mJ/m²"}, {"property": "slope of the stacking-fault energy", "value": -2.522, "unit": "mJ/m² per at.%"}], "report": "Au is fcc here, with a = 4.124 Å and a bulk modulus of 153 GPa.\nIn the grain, Ga (in place of one Au, 12 neighbours at 2.89 Å and the next at 4.14) changes the volume by -1.58 Å³, or -9% of one Au atom's. The learned potential PET-OMat relaxed that cell, and r²SCAN's forces on it were too small to ask for a further step.\nAt 0 K, the intrinsic stacking fault of pure Au costs 32.4 mJ/m². With Ga as a quarter of the first, second or third layer from the fault, it costs 11.3, 25.6 or 34.2. In so thin a stack the solute's images can shift all three alike, so the third is taken as the zero. A random solution has the first two's differences from it on both sides of the fault, so each at.% changes the fault's energy by -2.52 mJ/m².\nIn the learned potential PET-OMat a rattle lowers at least one of the stacks with Ga, so DFT relaxed all four from that potential's rattled minima. Ga ends 0.00 Å from the centre of its neighbours with no fault, and 0.01, 0.02 and 0.01 Å with one.", "cells": [{"cell": "clean grain", "dft_version": "0.2.0", "k_mesh": [6, 6, 6], "energy_eV": -1421658.4147126144, "stress_GPa": [[-0.0061, 0.0, 0.0], [0.0, -0.0061, 0.0], [0.0, 0.0, -0.0061]], "total_site_moment_bohr_magnetons": 0.0, "start_made_by": "the ideal lattice", "start_angstrom": {"symbols": ["Au", "Au", "Au", "Au", "Au", "Au", "Au", "Au", "Au", "Au", "Au", "Au", "Au", "Au", "Au", "Au", "Au", "Au", "Au", "Au", "Au", "Au", "Au", "Au", "Au", "Au", "Au", "Au", "Au", "Au", "Au", "Au", "Au", "Au", "Au", "Au", "Au", "Au", "Au", "Au", "Au", "Au", "Au", "Au", "Au", "Au", "Au", "Au", "Au", "Au", "Au", "Au", "Au", "Au", "Au", "Au", "Au", "Au", "Au", "Au", "Au", "Au", "Au", "Au", "Au", "Au", "Au", "Au", "Au", "Au", "Au", "Au", "Au", "Au", "Au", "Au", "Au", "Au", "Au", "Au", "Au", "Au", "Au", "Au", "Au", "Au", "Au", "Au", "Au", "Au", "Au", "Au", "Au", "Au", "Au", "Au", "Au", "Au", "Au", "Au", "Au", "Au", "Au", "Au", "Au", "Au", "Au", "Au"], "cell": [[12.3729, 0.0, 0.0], [0.0, 12.3729, 0.0], [0.0, 0.0, 12.3729]], "positions": [[0.0, 0.0, 0.0], [0.0, 2.06215, 2.06215], [2.06215, 0.0, 2.06215], [2.06215, 2.06215, 0.0], [0.0, 0.0, 4.1243], [0.0, 2.06215, 6.18645], [2.06215, 0.0, 6.18645], [2.06215, 2.06215, 4.1243], [0.0, 0.0, 8.2486], [0.0, 2.06215, 10.31075], [2.06215, 0.0, 10.31075], [2.06215, 2.06215, 8.2486], [0.0, 4.1243, 0.0], [0.0, 6.18645, 2.06215], [2.06215, 4.1243, 2.06215], [2.06215, 6.18645, 0.0], [0.0, 4.1243, 4.1243], [0.0, 6.18645, 6.18645], [2.06215, 4.1243, 6.18645], [2.06215, 6.18645, 4.1243], [0.0, 4.1243, 8.2486], [0.0, 6.18645, 10.31075], [2.06215, 4.1243, 10.31075], [2.06215, 6.18645, 8.2486], [0.0, 8.2486, 0.0], [0.0, 10.31075, 2.06215], [2.06215, 8.2486, 2.06215], [2.06215, 10.31075, 0.0], [0.0, 8.2486, 4.1243], [0.0, 10.31075, 6.18645], [2.06215, 8.2486, 6.18645], [2.06215, 10.31075, 4.1243], [0.0, 8.2486, 8.2486], [0.0, 10.31075, 10.31075], [2.06215, 8.2486, 10.31075], [2.06215, 10.31075, 8.2486], [4.1243, 0.0, 0.0], [4.1243, 2.06215, 2.06215], [6.18645, 0.0, 2.06215], [6.18645, 2.06215, 0.0], [4.1243, 0.0, 4.1243], [4.1243, 2.06215, 6.18645], [6.18645, 0.0, 6.18645], [6.18645, 2.06215, 4.1243], [4.1243, 0.0, 8.2486], [4.1243, 2.06215, 10.31075], [6.18645, 0.0, 10.31075], [6.18645, 2.06215, 8.2486], [4.1243, 4.1243, 0.0], [4.1243, 6.18645, 2.06215], [6.18645, 4.1243, 2.06215], [6.18645, 6.18645, 0.0], [4.1243, 4.1243, 4.1243], [4.1243, 6.18645, 6.18645], [6.18645, 4.1243, 6.18645], [6.18645, 6.18645, 4.1243], [4.1243, 4.1243, 8.2486], [4.1243, 6.18645, 10.31075], [6.18645, 4.1243, 10.31075], [6.18645, 6.18645, 8.2486], [4.1243, 8.2486, 0.0], [4.1243, 10.31075, 2.06215], [6.18645, 8.2486, 2.06215], [6.18645, 10.31075, 0.0], [4.1243, 8.2486, 4.1243], [4.1243, 10.31075, 6.18645], [6.18645, 8.2486, 6.18645], [6.18645, 10.31075, 4.1243], [4.1243, 8.2486, 8.2486], [4.1243, 10.31075, 10.31075], [6.18645, 8.2486, 10.31075], [6.18645, 10.31075, 8.2486], [8.2486, 0.0, 0.0], [8.2486, 2.06215, 2.06215], [10.31075, 0.0, 2.06215], [10.31075, 2.06215, 0.0], [8.2486, 0.0, 4.1243], [8.2486, 2.06215, 6.18645], [10.31075, 0.0, 6.18645], [10.31075, 2.06215, 4.1243], [8.2486, 0.0, 8.2486], [8.2486, 2.06215, 10.31075], [10.31075, 0.0, 10.31075], [10.31075, 2.06215, 8.2486], [8.2486, 4.1243, 0.0], [8.2486, 6.18645, 2.06215], [10.31075, 4.1243, 2.06215], [10.31075, 6.18645, 0.0], [8.2486, 4.1243, 4.1243], [8.2486, 6.18645, 6.18645], [10.31075, 4.1243, 6.18645], [10.31075, 6.18645, 4.1243], [8.2486, 4.1243, 8.2486], [8.2486, 6.18645, 10.31075], [10.31075, 4.1243, 10.31075], [10.31075, 6.18645, 8.2486], [8.2486, 8.2486, 0.0], [8.2486, 10.31075, 2.06215], [10.31075, 8.2486, 2.06215], [10.31075, 10.31075, 0.0], [8.2486, 8.2486, 4.1243], [8.2486, 10.31075, 6.18645], [10.31075, 8.2486, 6.18645], [10.31075, 10.31075, 4.1243], [8.2486, 8.2486, 8.2486], [8.2486, 10.31075, 10.31075], [10.31075, 8.2486, 10.31075], [10.31075, 10.31075, 8.2486]]}, "relaxed_by_dft_angstrom": {"symbols": ["Au", "Au", "Au", "Au", "Au", "Au", "Au", "Au", "Au", "Au", "Au", "Au", "Au", "Au", "Au", "Au", "Au", "Au", "Au", "Au", "Au", "Au", "Au", "Au", "Au", "Au", "Au", "Au", "Au", "Au", "Au", "Au", "Au", "Au", "Au", "Au", "Au", "Au", "Au", "Au", "Au", "Au", "Au", "Au", "Au", "Au", "Au", "Au", "Au", "Au", "Au", "Au", "Au", "Au", "Au", "Au", "Au", "Au", "Au", "Au", "Au", "Au", "Au", "Au", "Au", "Au", "Au", "Au", "Au", "Au", "Au", "Au", "Au", "Au", "Au", "Au", "Au", "Au", "Au", "Au", "Au", "Au", "Au", "Au", "Au", "Au", "Au", "Au", "Au", "Au", "Au", "Au", "Au", "Au", "Au", "Au", "Au", "Au", "Au", "Au", "Au", "Au", "Au", "Au", "Au", "Au", "Au", "Au"], "cell": [[12.3729, 0.0, 0.0], [0.0, 12.3729, 0.0], [0.0, 0.0, 12.3729]], "positions": [[0.0, 0.0, 0.0], [0.0, 2.06215, 2.06215], [2.06215, 0.0, 2.06215], [2.06215, 2.06215, 0.0], [0.0, 0.0, 4.1243], [0.0, 2.06215, 6.18645], [2.06215, 0.0, 6.18645], [2.06215, 2.06215, 4.1243], [0.0, 0.0, 8.2486], [0.0, 2.06215, 10.31075], [2.06215, 0.0, 10.31075], [2.06215, 2.06215, 8.2486], [0.0, 4.1243, 0.0], [0.0, 6.18645, 2.06215], [2.06215, 4.1243, 2.06215], [2.06215, 6.18645, 0.0], [0.0, 4.1243, 4.1243], [0.0, 6.18645, 6.18645], [2.06215, 4.1243, 6.18645], [2.06215, 6.18645, 4.1243], [0.0, 4.1243, 8.2486], [0.0, 6.18645, 10.31075], [2.06215, 4.1243, 10.31075], [2.06215, 6.18645, 8.2486], [0.0, 8.2486, 0.0], [0.0, 10.31075, 2.06215], [2.06215, 8.2486, 2.06215], [2.06215, 10.31075, 0.0], [0.0, 8.2486, 4.1243], [0.0, 10.31075, 6.18645], [2.06215, 8.2486, 6.18645], [2.06215, 10.31075, 4.1243], [0.0, 8.2486, 8.2486], [0.0, 10.31075, 10.31075], [2.06215, 8.2486, 10.31075], [2.06215, 10.31075, 8.2486], [4.1243, 0.0, 0.0], [4.1243, 2.06215, 2.06215], [6.18645, 0.0, 2.06215], [6.18645, 2.06215, 0.0], [4.1243, 0.0, 4.1243], [4.1243, 2.06215, 6.18645], [6.18645, 0.0, 6.18645], [6.18645, 2.06215, 4.1243], [4.1243, 0.0, 8.2486], [4.1243, 2.06215, 10.31075], [6.18645, 0.0, 10.31075], [6.18645, 2.06215, 8.2486], [4.1243, 4.1243, 0.0], [4.1243, 6.18645, 2.06215], [6.18645, 4.1243, 2.06215], [6.18645, 6.18645, 0.0], [4.1243, 4.1243, 4.1243], [4.1243, 6.18645, 6.18645], [6.18645, 4.1243, 6.18645], [6.18645, 6.18645, 4.1243], [4.1243, 4.1243, 8.2486], [4.1243, 6.18645, 10.31075], [6.18645, 4.1243, 10.31075], [6.18645, 6.18645, 8.2486], [4.1243, 8.2486, 0.0], [4.1243, 10.31075, 2.06215], [6.18645, 8.2486, 2.06215], [6.18645, 10.31075, 0.0], [4.1243, 8.2486, 4.1243], [4.1243, 10.31075, 6.18645], [6.18645, 8.2486, 6.18645], [6.18645, 10.31075, 4.1243], [4.1243, 8.2486, 8.2486], [4.1243, 10.31075, 10.31075], [6.18645, 8.2486, 10.31075], [6.18645, 10.31075, 8.2486], [8.2486, 0.0, 0.0], [8.2486, 2.06215, 2.06215], [10.31075, 0.0, 2.06215], [10.31075, 2.06215, 0.0], [8.2486, 0.0, 4.1243], [8.2486, 2.06215, 6.18645], [10.31075, 0.0, 6.18645], [10.31075, 2.06215, 4.1243], [8.2486, 0.0, 8.2486], [8.2486, 2.06215, 10.31075], [10.31075, 0.0, 10.31075], [10.31075, 2.06215, 8.2486], [8.2486, 4.1243, 0.0], [8.2486, 6.18645, 2.06215], [10.31075, 4.1243, 2.06215], [10.31075, 6.18645, 0.0], [8.2486, 4.1243, 4.1243], [8.2486, 6.18645, 6.18645], [10.31075, 4.1243, 6.18645], [10.31075, 6.18645, 4.1243], [8.2486, 4.1243, 8.2486], [8.2486, 6.18645, 10.31075], [10.31075, 4.1243, 10.31075], [10.31075, 6.18645, 8.2486], [8.2486, 8.2486, 0.0], [8.2486, 10.31075, 2.06215], [10.31075, 8.2486, 2.06215], [10.31075, 10.31075, 0.0], [8.2486, 8.2486, 4.1243], [8.2486, 10.31075, 6.18645], [10.31075, 8.2486, 6.18645], [10.31075, 10.31075, 4.1243], [8.2486, 8.2486, 8.2486], [8.2486, 10.31075, 10.31075], [10.31075, 8.2486, 10.31075], [10.31075, 10.31075, 8.2486]]}}, {"cell": "grain with one Ga", "site": "in place of one Au, 12 neighbours at 2.89 Å and the next at 4.14", "energy_from_the_grain_eV": 0.0, "k_mesh": [6, 6, 6], "energy_eV": -1412285.2986945773, "stress_GPa": [[0.1212, 0.0, -0.0], [0.0, 0.1212, -0.0], [-0.0, -0.0, 0.1212]], "total_site_moment_bohr_magnetons": 0.0, "start_made_by": "relaxation in the learned potential PET-OMat", "start_angstrom": {"symbols": ["Ga", "Au", "Au", "Au", "Au", "Au", "Au", "Au", "Au", "Au", "Au", "Au", "Au", "Au", "Au", "Au", "Au", "Au", "Au", "Au", "Au", "Au", "Au", "Au", "Au", "Au", "Au", "Au", "Au", "Au", "Au", "Au", "Au", "Au", "Au", "Au", "Au", "Au", "Au", "Au", "Au", "Au", "Au", "Au", "Au", "Au", "Au", "Au", "Au", "Au", "Au", "Au", "Au", "Au", "Au", "Au", "Au", "Au", "Au", "Au", "Au", "Au", "Au", "Au", "Au", "Au", "Au", "Au", "Au", "Au", "Au", "Au", "Au", "Au", "Au", "Au", "Au", "Au", "Au", "Au", "Au", "Au", "Au", "Au", "Au", "Au", "Au", "Au", "Au", "Au", "Au", "Au", "Au", "Au", "Au", "Au", "Au", "Au", "Au", "Au", "Au", "Au", "Au", "Au", "Au", "Au", "Au", "Au"], "cell": [[12.3729, 0.0, 0.0], [0.0, 12.3729, 0.0], [0.0, 0.0, 12.3729]], "positions": [[0.001141, 0.002503, 0.005775], [0.001141, 2.04582, 2.049092], [2.044458, 0.002503, 2.049092], [2.044458, 2.04582, 0.005775], [0.001141, 0.002503, 4.147649], [0.001141, 2.070556, 6.192225], [2.069194, 0.002503, 6.192225], [2.060881, 2.062243, 4.124904], [0.001141, 0.002503, 8.236801], [0.001141, 2.04582, 10.335358], [2.044458, 0.002503, 10.335358], [2.060881, 2.062243, 8.259546], [0.001141, 4.144377, 0.005775], [0.001141, 6.188953, 2.073828], [2.060881, 4.121632, 2.065515], [2.069194, 6.188953, 0.005775], [0.001141, 4.126352, 4.129624], [0.001141, 6.188953, 6.192225], [2.064217, 4.126044, 6.192225], [2.064217, 6.188953, 4.129316], [0.001141, 4.126352, 8.254826], [0.001141, 6.188953, 10.310622], [2.060881, 4.121632, 10.318935], [2.064217, 6.188953, 8.255135], [0.001141, 8.233529, 0.005775], [0.001141, 10.332086, 2.049092], [2.060881, 8.256274, 2.065515], [2.044458, 10.332086, 0.005775], [0.001141, 8.251554, 4.129624], [0.001141, 10.30735, 6.192225], [2.064217, 8.251863, 6.192225], [2.060881, 10.315663, 4.124904], [0.001141, 8.251554, 8.254826], [0.001141, 10.332086, 10.335358], [2.060881, 8.256274, 10.318935], [2.060881, 10.315663, 8.259546], [4.143015, 0.002503, 0.005775], [4.120271, 2.062243, 2.065515], [6.187591, 0.002503, 2.073828], [6.187591, 2.070556, 0.005775], [4.124991, 0.002503, 4.129624], [4.124682, 2.065578, 6.192225], [6.187591, 0.002503, 6.192225], [6.187591, 2.065578, 4.129316], [4.124991, 0.002503, 8.254826], [4.120271, 2.062243, 10.318935], [6.187591, 0.002503, 10.310622], [6.187591, 2.065578, 8.255135], [4.124991, 4.126352, 0.005775], [4.124682, 6.188953, 2.06885], [6.187591, 4.126044, 2.06885], [6.187591, 6.188953, 0.005775], [4.123938, 4.1253, 4.128572], [4.125678, 6.188953, 6.192225], [6.187591, 4.127039, 6.192225], [6.187591, 6.188953, 4.130311], [4.123938, 4.1253, 8.255879], [4.124682, 6.188953, 10.3156], [6.187591, 4.126044, 10.3156], [6.187591, 6.188953, 8.254139], [4.124991, 8.251554, 0.005775], [4.120271, 10.315663, 2.065515], [6.187591, 8.251863, 2.06885], [6.187591, 10.30735, 0.005775], [4.123938, 8.252606, 4.128572], [4.124682, 10.312328, 6.192225], [6.187591, 8.250867, 6.192225], [6.187591, 10.312328, 4.129316], [4.123938, 8.252606, 8.255879], [4.120271, 10.315663, 10.318935], [6.187591, 8.251863, 10.3156], [6.187591, 10.312328, 8.255135], [8.232168, 0.002503, 0.005775], [8.254912, 2.062243, 2.065515], [10.330725, 0.002503, 2.049092], [10.330725, 2.04582, 0.005775], [8.250192, 0.002503, 4.129624], [8.250501, 2.065578, 6.192225], [10.305988, 0.002503, 6.192225], [10.314302, 2.062243, 4.124904], [8.250192, 0.002503, 8.254826], [8.254912, 2.062243, 10.318935], [10.330725, 0.002503, 10.335358], [10.314302, 2.062243, 8.259546], [8.250192, 4.126352, 0.005775], [8.250501, 6.188953, 2.06885], [10.314302, 4.121632, 2.065515], [10.305988, 6.188953, 0.005775], [8.251245, 4.1253, 4.128572], [8.249505, 6.188953, 6.192225], [10.310966, 4.126044, 6.192225], [10.310966, 6.188953, 4.129316], [8.251245, 4.1253, 8.255879], [8.250501, 6.188953, 10.3156], [10.314302, 4.121632, 10.318935], [10.310966, 6.188953, 8.255135], [8.250192, 8.251554, 0.005775], [8.254912, 10.315663, 2.065515], [10.314302, 8.256274, 2.065515], [10.330725, 10.332086, 0.005775], [8.251245, 8.252606, 4.128572], [8.250501, 10.312328, 6.192225], [10.310966, 8.251863, 6.192225], [10.314302, 10.315663, 4.124904], [8.251245, 8.252606, 8.255879], [8.254912, 10.315663, 10.318935], [10.314302, 8.256274, 10.318935], [10.314302, 10.315663, 8.259546]]}, "relaxed_by_dft_angstrom": {"symbols": ["Ga", "Au", "Au", "Au", "Au", "Au", "Au", "Au", "Au", "Au", "Au", "Au", "Au", "Au", "Au", "Au", "Au", "Au", "Au", "Au", "Au", "Au", "Au", "Au", "Au", "Au", "Au", "Au", "Au", "Au", "Au", "Au", "Au", "Au", "Au", "Au", "Au", "Au", "Au", "Au", "Au", "Au", "Au", "Au", "Au", "Au", "Au", "Au", "Au", "Au", "Au", "Au", "Au", "Au", "Au", "Au", "Au", "Au", "Au", "Au", "Au", "Au", "Au", "Au", "Au", "Au", "Au", "Au", "Au", "Au", "Au", "Au", "Au", "Au", "Au", "Au", "Au", "Au", "Au", "Au", "Au", "Au", "Au", "Au", "Au", "Au", "Au", "Au", "Au", "Au", "Au", "Au", "Au", "Au", "Au", "Au", "Au", "Au", "Au", "Au", "Au", "Au", "Au", "Au", "Au", "Au", "Au", "Au"], "cell": [[12.3729, 0.0, 0.0], [0.0, 12.3729, 0.0], [0.0, 0.0, 12.3729]], "positions": [[0.001141, 0.002503, 0.005775], [0.001141, 2.04582, 2.049092], [2.044458, 0.002503, 2.049092], [2.044458, 2.04582, 0.005775], [0.001141, 0.002503, 4.147649], [0.001141, 2.070556, 6.192225], [2.069194, 0.002503, 6.192225], [2.060881, 2.062243, 4.124904], [0.001141, 0.002503, 8.236801], [0.001141, 2.04582, 10.335358], [2.044458, 0.002503, 10.335358], [2.060881, 2.062243, 8.259546], [0.001141, 4.144377, 0.005775], [0.001141, 6.188953, 2.073828], [2.060881, 4.121632, 2.065515], [2.069194, 6.188953, 0.005775], [0.001141, 4.126352, 4.129624], [0.001141, 6.188953, 6.192225], [2.064216, 4.126044, 6.192225], [2.064216, 6.188953, 4.129316], [0.001141, 4.126352, 8.254826], [0.001141, 6.188953, 10.310622], [2.060881, 4.121632, 10.318935], [2.064216, 6.188953, 8.255135], [0.001141, 8.233529, 0.005775], [0.001141, 10.332086, 2.049092], [2.060881, 8.256274, 2.065515], [2.044458, 10.332086, 0.005775], [0.001141, 8.251554, 4.129624], [0.001141, 10.30735, 6.192225], [2.064216, 8.251863, 6.192225], [2.060881, 10.315663, 4.124904], [0.001141, 8.251554, 8.254826], [0.001141, 10.332086, 10.335358], [2.060881, 8.256274, 10.318935], [2.060881, 10.315663, 8.259546], [4.143015, 0.002503, 0.005775], [4.12027, 2.062243, 2.065515], [6.187591, 0.002503, 2.073828], [6.187591, 2.070556, 0.005775], [4.12499, 0.002503, 4.129624], [4.124682, 2.065578, 6.192225], [6.187591, 0.002503, 6.192225], [6.187591, 2.065578, 4.129316], [4.12499, 0.002503, 8.254826], [4.12027, 2.062243, 10.318935], [6.187591, 0.002503, 10.310622], [6.187591, 2.065578, 8.255135], [4.12499, 4.126352, 0.005775], [4.124682, 6.188953, 2.06885], [6.187591, 4.126044, 2.06885], [6.187591, 6.188953, 0.005775], [4.123938, 4.1253, 4.128572], [4.125677, 6.188953, 6.192225], [6.187591, 4.127039, 6.192225], [6.187591, 6.188953, 4.130311], [4.123938, 4.1253, 8.255878], [4.124682, 6.188953, 10.3156], [6.187591, 4.126044, 10.3156], [6.187591, 6.188953, 8.254139], [4.12499, 8.251554, 0.005775], [4.12027, 10.315663, 2.065515], [6.187591, 8.251863, 2.06885], [6.187591, 10.30735, 0.005775], [4.123938, 8.252606, 4.128572], [4.124682, 10.312328, 6.192225], [6.187591, 8.250867, 6.192225], [6.187591, 10.312328, 4.129316], [4.123938, 8.252606, 8.255878], [4.12027, 10.315663, 10.318935], [6.187591, 8.251863, 10.3156], [6.187591, 10.312328, 8.255135], [8.232167, 0.002503, 0.005775], [8.254912, 2.062243, 2.065515], [10.330724, 0.002503, 2.049092], [10.330724, 2.04582, 0.005775], [8.250192, 0.002503, 4.129624], [8.250501, 2.065578, 6.192225], [10.305988, 0.002503, 6.192225], [10.314301, 2.062243, 4.124904], [8.250192, 0.002503, 8.254826], [8.254912, 2.062243, 10.318935], [10.330724, 0.002503, 10.335358], [10.314301, 2.062243, 8.259546], [8.250192, 4.126352, 0.005775], [8.250501, 6.188953, 2.06885], [10.314301, 4.121632, 2.065515], [10.305988, 6.188953, 0.005775], [8.251245, 4.1253, 4.128572], [8.249505, 6.188953, 6.192225], [10.310966, 4.126044, 6.192225], [10.310966, 6.188953, 4.129316], [8.251245, 4.1253, 8.255878], [8.250501, 6.188953, 10.3156], [10.314301, 4.121632, 10.318935], [10.310966, 6.188953, 8.255135], [8.250192, 8.251554, 0.005775], [8.254912, 10.315663, 2.065515], [10.314301, 8.256274, 2.065515], [10.330724, 10.332086, 0.005775], [8.251245, 8.252606, 4.128572], [8.250501, 10.312328, 6.192225], [10.310966, 8.251863, 6.192225], [10.314301, 10.315663, 4.124904], [8.251245, 8.252606, 8.255878], [8.254912, 10.315663, 10.318935], [10.314301, 8.256274, 10.318935], [10.314301, 10.315663, 8.259546]]}}, {"cell": "close-packed stack, pure, with no fault", "dft_version": "0.2.0", "k_mesh": [15, 15, 5], "energy_eV": -315924.10330173257, "stress_GPa": [[-0.015, 0.0, -0.0], [0.0, -0.015, -0.0], [-0.0, -0.0, -0.097]], "total_site_moment_bohr_magnetons": 0.0, "start_made_by": "the ideal lattice", "start_angstrom": {"symbols": ["Au", "Au", "Au", "Au", "Au", "Au", "Au", "Au", "Au", "Au", "Au", "Au", "Au", "Au", "Au", "Au", "Au", "Au", "Au", "Au", "Au", "Au", "Au", "Au"], "cell": [[5.832217, -0.0, -0.0], [2.916108, 5.050848, -0.0], [0.0, -0.0, 14.285955]], "positions": [[0.0, 0.0, 0.0], [1.458054, 2.525424, -0.0], [2.916108, -0.0, -0.0], [4.374163, 2.525424, -0.0], [1.458054, 0.841808, 2.380993], [2.916108, 3.367232, 2.380993], [4.374163, 0.841808, 2.380993], [5.832217, 3.367232, 2.380993], [2.916108, 1.683616, 4.761985], [4.374163, 4.20904, 4.761985], [5.832217, 1.683616, 4.761985], [7.290271, 4.20904, 4.761985], [4.374163, 2.525424, 7.142978], [2.916108, -0.0, 7.142978], [1.458054, 2.525424, 7.142978], [-0.0, -0.0, 7.142978], [5.832217, 3.367232, 9.52397], [4.374163, 0.841808, 9.52397], [2.916108, 3.367232, 9.52397], [1.458054, 0.841808, 9.52397], [7.290271, 4.20904, 11.904963], [5.832217, 1.683616, 11.904963], [4.374163, 4.20904, 11.904963], [2.916108, 1.683616, 11.904963]]}, "relaxed_by_dft_angstrom": {"symbols": ["Au", "Au", "Au", "Au", "Au", "Au", "Au", "Au", "Au", "Au", "Au", "Au", "Au", "Au", "Au", "Au", "Au", "Au", "Au", "Au", "Au", "Au", "Au", "Au"], "cell": [[5.832217, 0.0, 0.0], [2.916108, 5.050848, 0.0], [0.0, 0.0, 14.285955]], "positions": [[0.0, 0.0, 0.0], [1.458054, 2.525424, 0.0], [2.916109, 0.0, 0.0], [4.374163, 2.525424, 0.0], [1.458054, 0.841808, 2.380993], [2.916108, 3.367232, 2.380993], [4.374163, 0.841808, 2.380993], [5.832217, 3.367232, 2.380993], [2.916108, 1.683616, 4.761985], [4.374162, 4.20904, 4.761985], [5.832217, 1.683616, 4.761985], [7.290271, 4.20904, 4.761985], [4.374163, 2.525424, 7.142978], [2.916109, 0.0, 7.142978], [1.458054, 2.525424, 7.142978], [0.0, 0.0, 7.142978], [5.832217, 3.367232, 9.52397], [4.374163, 0.841808, 9.52397], [2.916108, 3.367232, 9.52397], [1.458054, 0.841808, 9.52397], [7.290271, 4.20904, 11.904963], [5.832217, 1.683616, 11.904963], [4.374162, 4.20904, 11.904963], [2.916108, 1.683616, 11.904963]]}}, {"cell": "close-packed stack, pure, with a fault", "dft_version": "0.2.0", "k_mesh": [15, 15, 5], "energy_eV": -315924.04367956345, "stress_GPa": [[0.1428, 0.0055, 0.0061], [0.0055, 0.1492, -0.0035], [0.0061, -0.0035, -0.6227]], "total_site_moment_bohr_magnetons": 0.0, "start_made_by": "the ideal lattice", "start_angstrom": {"symbols": ["Au", "Au", "Au", "Au", "Au", "Au", "Au", "Au", "Au", "Au", "Au", "Au", "Au", "Au", "Au", "Au", "Au", "Au", "Au", "Au", "Au", "Au", "Au", "Au"], "cell": [[5.832217, -0.0, -0.0], [2.916108, 5.050848, -0.0], [-1.458054, 0.841808, 14.285955]], "positions": [[0.0, 0.0, 0.0], [1.458054, 2.525424, -0.0], [2.916108, -0.0, -0.0], [4.374163, 2.525424, -0.0], [1.458054, 0.841808, 2.380993], [2.916108, 3.367232, 2.380993], [4.374163, 0.841808, 2.380993], [5.832217, 3.367232, 2.380993], [2.916108, 1.683616, 4.761985], [4.374163, 4.20904, 4.761985], [5.832217, 1.683616, 4.761985], [7.290271, 4.20904, 4.761985], [4.374163, 2.525424, 7.142978], [5.832217, 5.050848, 7.142978], [1.458054, 2.525424, 7.142978], [2.916108, 5.050848, 7.142978], [5.832217, 3.367232, 9.52397], [4.374163, 0.841808, 9.52397], [2.916108, 3.367232, 9.52397], [1.458054, 0.841808, 9.52397], [1.458054, 4.20904, 11.904963], [0.0, 1.683616, 11.904963], [4.374163, 4.20904, 11.904963], [2.916108, 1.683616, 11.904963]]}, "relaxed_by_dft_angstrom": {"symbols": ["Au", "Au", "Au", "Au", "Au", "Au", "Au", "Au", "Au", "Au", "Au", "Au", "Au", "Au", "Au", "Au", "Au", "Au", "Au", "Au", "Au", "Au", "Au", "Au"], "cell": [[5.832217, 0.0, 0.0], [2.916108, 5.050848, 0.0], [-1.458054, 0.841808, 14.285955]], "positions": [[-7.6e-05, 4.4e-05, 0.008715], [1.457978, 2.525468, 0.008715], [2.916033, 4.4e-05, 0.008715], [4.374087, 2.525468, 0.008715], [1.45807, 0.841799, 2.394103], [2.916124, 3.367223, 2.394103], [4.374178, 0.841799, 2.394103], [5.832232, 3.367223, 2.394103], [2.916099, 1.683621, 4.766628], [4.374153, 4.209045, 4.766628], [5.832208, 1.683621, 4.766628], [7.290262, 4.209045, 4.766628], [4.374172, 2.525419, 7.138335], [5.832226, 5.050843, 7.138335], [1.458063, 2.525419, 7.138335], [2.916117, 5.050843, 7.138335], [5.832201, 3.367241, 9.51086], [4.374147, 0.841817, 9.51086], [2.916093, 3.367241, 9.51086], [1.458039, 0.841817, 9.51086], [1.45813, 4.208996, 11.896248], [7.6e-05, 1.683572, 11.896248], [4.374238, 4.208996, 11.896248], [2.916184, 1.683572, 11.896248]]}}, {"cell": "close-packed stack, one Ga, with no fault", "k_mesh": [11, 11, 4], "energy_eV": -306551.01747367246, "stress_GPa": [[-0.3572, -0.0, 0.0], [-0.0, -0.3572, 0.0], [0.0, 0.0, -0.1705]], "total_site_moment_bohr_magnetons": 0.0, "start_made_by": "relaxation in the learned potential PET-OMat", "start_angstrom": {"symbols": ["Ga", "Au", "Au", "Au", "Au", "Au", "Au", "Au", "Au", "Au", "Au", "Au", "Au", "Au", "Au", "Au", "Au", "Au", "Au", "Au", "Au", "Au", "Au", "Au"], "cell": [[5.825146, 0.0, 0.0], [2.912573, 5.044724, 0.0], [0.0, 0.0, 14.268635]], "positions": [[-0.007823, 0.013176, 0.005037], [1.361641, 2.385157, 0.005037], [3.078394, 0.013176, 0.005037], [4.274214, 2.685918, 0.005037], [1.458552, 0.817847, 2.362328], [2.868428, 3.385646, 2.362328], [4.387269, 0.880758, 2.362328], [5.817323, 3.376325, 2.396974], [2.90475, 1.69475, 4.761971], [4.358093, 4.21755, 4.75924], [5.818415, 1.691983, 4.75924], [7.27546, 4.219443, 4.75924], [4.359598, 2.538029, 7.139355], [2.907626, 0.013176, 7.139355], [1.447025, 2.533046, 7.139355], [-0.007823, 0.013176, 7.139355], [5.817323, 3.376325, 9.516739], [4.362887, 0.851633, 9.51947], [2.905842, 3.379093, 9.51947], [1.44552, 0.853526, 9.51947], [7.299842, 4.190317, 11.916382], [5.781001, 1.68543, 11.916382], [4.371125, 4.253229, 11.916382], [2.90475, 1.69475, 11.881735]]}, "relaxed_by_dft_angstrom": {"symbols": ["Ga", "Au", "Au", "Au", "Au", "Au", "Au", "Au", "Au", "Au", "Au", "Au", "Au", "Au", "Au", "Au", "Au", "Au", "Au", "Au", "Au", "Au", "Au", "Au"], "cell": [[5.825146, 0.0, 0.0], [2.912573, 5.044724, 0.0], [0.0, 0.0, 14.268635]], "positions": [[-0.007823, 0.013176, 0.005037], [1.339839, 2.347395, 0.005037], [3.121999, 0.013176, 0.005037], [4.252412, 2.723681, 0.005037], [1.459415, 0.815094, 2.36281], [2.865613, 3.386276, 2.36281], [4.389222, 0.882882, 2.36281], [5.817323, 3.376325, 2.384143], [2.90475, 1.69475, 4.754741], [4.360026, 4.217852, 4.757919], [5.817187, 1.693506, 4.757919], [7.274755, 4.217617, 4.757919], [4.359397, 2.538378, 7.139355], [2.908029, 0.013176, 7.139355], [1.446824, 2.532698, 7.139355], [-0.007823, 0.013176, 7.139355], [5.817323, 3.376325, 9.523969], [4.362182, 0.853458, 9.520791], [2.904614, 3.37757, 9.520791], [1.447453, 0.853223, 9.520791], [7.301795, 4.188194, 11.9159], [5.778186, 1.6848, 11.9159], [4.371988, 4.255981, 11.9159], [2.90475, 1.69475, 11.894567]]}}, {"cell": "close-packed stack, one Ga in layer 1 from a fault", "k_mesh": [11, 11, 4], "energy_eV": -306550.99671714025, "stress_GPa": [[-0.2334, 0.0073, 0.0073], [0.0073, -0.2253, 0.0044], [0.0073, 0.0044, -0.5514]], "total_site_moment_bohr_magnetons": 0.0, "start_made_by": "relaxation in the learned potential PET-OMat", "start_angstrom": {"symbols": ["Ga", "Au", "Au", "Au", "Au", "Au", "Au", "Au", "Au", "Au", "Au", "Au", "Au", "Au", "Au", "Au", "Au", "Au", "Au", "Au", "Au", "Au", "Au", "Au"], "cell": [[5.825146, 0.0, 0.0], [2.912573, 5.044724, 0.0], [-1.456286, 0.840787, 14.268635]], "positions": [[-0.005495, 0.015026, -0.001229], [1.357401, 2.390579, 0.009319], [3.078047, 0.009488, 0.009477], [4.278962, 2.688726, 0.010192], [1.454913, 0.819148, 2.365458], [2.872592, 3.386889, 2.368074], [4.386504, 0.876765, 2.368234], [5.816491, 3.377138, 2.396691], [2.904286, 1.695901, 4.762839], [4.359064, 4.218591, 4.76339], [5.819184, 1.692313, 4.757539], [7.275193, 4.217511, 4.758269], [4.363165, 2.535363, 7.137138], [5.81961, 5.057156, 7.137016], [1.446044, 2.534147, 7.141387], [2.90282, 5.05674, 7.139206], [5.818959, 3.37349, 9.518033], [4.360168, 0.853887, 9.515565], [2.901974, 3.373801, 9.513822], [1.449601, 0.855253, 9.513573], [1.416753, 4.227135, 11.913581], [-0.000693, 1.662232, 11.914544], [4.359994, 4.217769, 11.880207], [2.928732, 1.717864, 11.914921]]}, "relaxed_by_dft_angstrom": {"symbols": ["Ga", "Au", "Au", "Au", "Au", "Au", "Au", "Au", "Au", "Au", "Au", "Au", "Au", "Au", "Au", "Au", "Au", "Au", "Au", "Au", "Au", "Au", "Au", "Au"], "cell": [[5.825146, 0.0, 0.0], [2.912573, 5.044724, 0.0], [-1.456286, 0.840787, 14.268635]], "positions": [[-0.007747, 0.013159, -0.002917], [1.331888, 2.341145, 0.011526], [3.132436, 0.009414, 0.015456], [4.251277, 2.734229, 0.013152], [1.457345, 0.813046, 2.370476], [2.864521, 3.388368, 2.370961], [4.389985, 0.883288, 2.375817], [5.81673, 3.376266, 2.387721], [2.903896, 1.695435, 4.758371], [4.359338, 4.217145, 4.762327], [5.818811, 1.692846, 4.760699], [7.273985, 4.217243, 4.760576], [4.362533, 2.536771, 7.135597], [5.818709, 5.058132, 7.135626], [1.446505, 2.533974, 7.136116], [2.903398, 5.056177, 7.14191], [5.819123, 3.375052, 9.514493], [4.359969, 0.854787, 9.512214], [2.902447, 3.373128, 9.512994], [1.449917, 0.856121, 9.512787], [1.411359, 4.226214, 11.90941], [0.004842, 1.658163, 11.909277], [4.361127, 4.218529, 11.888183], [2.931872, 1.724281, 11.914474]]}}, {"cell": "close-packed stack, one Ga in layer 2 from a fault", "k_mesh": [11, 11, 4], "energy_eV": -306550.970453598, "stress_GPa": [[-0.1812, 0.0129, 0.0196], [0.0129, -0.1657, -0.014], [0.0196, -0.014, -0.5707]], "total_site_moment_bohr_magnetons": 0.0, "start_made_by": "relaxation in the learned potential PET-OMat", "start_angstrom": {"symbols": ["Au", "Au", "Au", "Au", "Ga", "Au", "Au", "Au", "Au", "Au", "Au", "Au", "Au", "Au", "Au", "Au", "Au", "Au", "Au", "Au", "Au", "Au", "Au", "Au"], "cell": [[5.825146, 0.0, 0.0], [2.912573, 5.044724, 0.0], [-1.456286, 0.840787, 14.268635]], "positions": [[0.015902, -0.01104, 0.033737], [1.415073, 2.526914, 0.035339], [2.915257, 0.046095, 0.029917], [4.361761, 2.536173, -0.006054], [1.449724, 0.855955, 2.376394], [2.822818, 3.236539, 2.391219], [4.5252, 0.856419, 2.389812], [5.735077, 3.522607, 2.390425], [2.915239, 1.657943, 4.739232], [4.326571, 4.226219, 4.740588], [5.84525, 1.720137, 4.73839], [7.274095, 4.217433, 4.779321], [4.36148, 2.534634, 7.139496], [5.813241, 5.057197, 7.137585], [1.450942, 2.53007, 7.13295], [2.907388, 5.060365, 7.133468], [5.819048, 3.376001, 9.51198], [4.362387, 0.852343, 9.511862], [2.901498, 3.375457, 9.509676], [1.446126, 0.852758, 9.515507], [1.444453, 4.218159, 11.896062], [-0.009817, 1.695491, 11.899084], [4.361141, 4.216871, 11.890897], [2.904434, 1.692173, 11.890368]]}, "relaxed_by_dft_angstrom": {"symbols": ["Au", "Au", "Au", "Au", "Ga", "Au", "Au", "Au", "Au", "Au", "Au", "Au", "Au", "Au", "Au", "Au", "Au", "Au", "Au", "Au", "Au", "Au", "Au", "Au"], "cell": [[5.825146, 0.0, 0.0], [2.912573, 5.044724, 0.0], [-1.456286, 0.840787, 14.268635]], "positions": [[0.019094, -0.017219, 0.042477], [1.411781, 2.525975, 0.042746], [2.920671, 0.047498, 0.033636], [4.362346, 2.534314, 0.001251], [1.448924, 0.856151, 2.377408], [2.806243, 3.204998, 2.396106], [4.560727, 0.857243, 2.395683], [5.716863, 3.552728, 2.393246], [2.914141, 1.655248, 4.739478], [4.323258, 4.227923, 4.739922], [5.846016, 1.722918, 4.741956], [7.272995, 4.217677, 4.771308], [4.360501, 2.535752, 7.129527], [5.813884, 5.058403, 7.13482], [1.450478, 2.531247, 7.130669], [2.90725, 5.059153, 7.130723], [5.819476, 3.376521, 9.505062], [4.362479, 0.854196, 9.505008], [2.901738, 3.375685, 9.506739], [1.445191, 0.852984, 9.513121], [1.444343, 4.219509, 11.8962], [-0.010687, 1.695804, 11.899623], [4.362148, 4.215477, 11.890537], [2.904428, 1.692728, 11.890011]]}}, {"cell": "close-packed stack, one Ga in layer 3 from a fault", "k_mesh": [11, 11, 4], "energy_eV": -306550.9546720893, "stress_GPa": [[-0.1744, 0.0167, 0.0279], [0.0167, -0.1536, -0.0127], [0.0279, -0.0127, -0.6417]], "total_site_moment_bohr_magnetons": 0.0, "start_made_by": "relaxation in the learned potential PET-OMat", "start_angstrom": {"symbols": ["Au", "Au", "Au", "Au", "Au", "Au", "Au", "Au", "Ga", "Au", "Au", "Au", "Au", "Au", "Au", "Au", "Au", "Au", "Au", "Au", "Au", "Au", "Au", "Au"], "cell": [[5.825146, 0.0, 0.0], [2.912573, 5.044724, 0.0], [-1.456286, 0.840787, 14.268635]], "positions": [[-0.011365, -0.011934, -0.003846], [1.447856, 2.50758, -0.002388], [2.901233, -0.009073, 0.005398], [4.353462, 2.507556, 0.004701], [1.469542, 0.802571, 2.401135], [2.865141, 3.341942, 2.39783], [4.366113, 0.862367, 2.402956], [5.81377, 3.349269, 2.365725], [2.900752, 1.66471, 4.75037], [4.273747, 4.045579, 4.751976], [5.977186, 1.66563, 4.754066], [7.188392, 4.3282, 4.752839], [4.364116, 2.471182, 7.10393], [5.776954, 5.03881, 7.102566], [1.467038, 2.532351, 7.107792], [2.89839, 5.029137, 7.141149], [5.810398, 3.349472, 9.503924], [4.351461, 0.826472, 9.498669], [2.902331, 3.344617, 9.496119], [1.445708, 0.827109, 9.496165], [1.446519, 4.190964, 11.877126], [-0.009873, 1.667171, 11.877157], [4.352896, 4.189978, 11.88551], [2.897241, 1.667452, 11.881859]]}, "relaxed_by_dft_angstrom": {"symbols": ["Au", "Au", "Au", "Au", "Au", "Au", "Au", "Au", "Ga", "Au", "Au", "Au", "Au", "Au", "Au", "Au", "Au", "Au", "Au", "Au", "Au", "Au", "Au", "Au"], "cell": [[5.825146, 0.0, 0.0], [2.912573, 5.044724, 0.0], [-1.456286, 0.840787, 14.268635]], "positions": [[-0.010158, -0.01351, 0.00901], [1.448462, 2.506231, 0.002278], [2.901101, -0.010295, 0.010498], [4.352938, 2.507523, 0.009998], [1.472294, 0.799184, 2.41098], [2.862577, 3.33826, 2.409207], [4.367668, 0.863893, 2.409682], [5.814531, 3.347665, 2.377756], [2.900742, 1.666007, 4.749452], [4.259906, 4.020476, 4.754379], [6.007615, 1.666855, 4.756208], [7.17348, 4.355504, 4.753984], [4.36439, 2.468345, 7.098301], [5.774987, 5.039903, 7.097538], [1.469677, 2.534129, 7.103398], [2.898803, 5.029143, 7.130804], [5.810171, 3.350122, 9.488818], [4.351358, 0.827614, 9.492299], [2.901219, 3.345075, 9.49005], [1.445199, 0.827928, 9.489696], [1.444927, 4.192859, 11.872759], [-0.012087, 1.668309, 11.872811], [4.352035, 4.190424, 11.879436], [2.897176, 1.667467, 11.883383]]}}], "run_times": ["r²SCAN equation of state in the DFT code (1 atoms): 14 s on 16 vCPUs (Intel Xeon).", "vibrations with the learned potential PET-OMat (108 atoms): 68 s on 16 vCPUs (Intel Xeon).", "search for sites, and vibrations, with the learned potential PET-OMat (108 atoms): 112 s on 16 vCPUs (AMD EPYC).", "r²SCAN relaxation, 4 runs (24 to 108 atoms): 36 to 155 s each on 16 vCPUs (AMD EPYC, Intel Xeon).", "r²SCAN relaxation, 4 runs (24 atoms): 57 to 258 s each on 60 vCPUs (AMD EPYC).", "search for states of lower symmetry with the learned potential PET-OMat (24 atoms): 22 s on 16 vCPUs (AMD EPYC)."]}